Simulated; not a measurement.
{"formula": "InP", "space_group": "F-43m", "property": "an insulator's gap by self-consistent GW, the same whatever the starting functional", "method": {"name": "QSGW, starting from the crystal as relaxed in r²SCAN+rVV10", "program": "VASP 6.6.1; our DFT code", "as_run": ["QSGW, by VASP on top of our DFT code's G₀W₀, on the structure that r²SCAN+rVV10 relaxed in our DFT code, without spin–orbit coupling or phonons. Starting from HSE06, the levels and orbitals are iterated in both G and the screening."], "by_quantity": ["band gap, least direct gap: QSGW"], "in_general": "Quasiparticle self-consistent GW iterates the levels and orbitals until they reproduce themselves, so it doesn't depend on the starting functional. Its screening lacks the attraction between electrons and holes and is too weak, so its gaps were 0.55 eV wider than measured ones on average over 154 crystals (Großmann and colleagues, 2025). Spin–orbit coupling and phonons, which both narrow gaps, are left out. Our DFT code calculates the first step and VASP the further cycles. Our own scripts extrapolate the first step in plane waves and k-points, add the cycles' change, corrected for their coarse mesh, and interpolate onto denser bands."}, "notes": ["QSGW, by VASP on top of our DFT code's G₀W₀, on the structure that r²SCAN+rVV10 relaxed in our DFT code, without spin–orbit coupling or phonons. Starting from HSE06, the levels and orbitals are iterated in both G and the screening.", "Spin–orbit coupling on In can narrow the gap by tenths of an eV or more where its p or d states form a band edge, above all a degenerate one."], "values": {"band_gap_by_QSGW_in_eV": 1.62, "least_direct_gap_by_QSGW_in_eV": 1.62}, "structure": {"cell": {"a": 5.886}, "sites": [["In", "4a", 0, 0, 0], ["P", "4c", 0.25, 0.25, 0.25]], "relaxed_in": "r²SCAN+rVV10", "starting_structure": "a measured one from the Crystallography Open Database"}, "notes_on_the_results": {"notes": ["Band gap by QSGW: 1.62 eV, direct, at Γ.", "Between the two edge states HSE06 gives a gap of 1.42 eV, one step of GW from it gives 1.59 and QSGW gives 1.62."], "on_the_method": {"caveats": ["The numerical error is about ±0.08 eV, its largest part from the first step's extrapolations."], "uncertainty_of_the_calculation": {"band gap": "0.08 eV"}}}, "run_times": {"this_calculation": ["Our DFT code, G₀W₀@HSE06 quasiparticle energies with their ground state, 2 runs (2 atoms, 125 bands, 100 eV screening cutoff): 38 s (5×5×5 k-mesh) and 2.3 min (7×7×7 k-mesh) on 4 vCPUs (Intel Xeon).", "Our DFT code, G₀W₀@r²SCAN quasiparticle energies with their ground state, 4 runs (2 atoms, 2×2×2 k-mesh): from 2 s (125 bands, 100 eV screening cutoff) to 2.4 min (1,714 bands, 600 eV screening cutoff) on 4 vCPUs (Intel Xeon), summing to 3.4 min.", "Our DFT code, r²SCAN+rVV10 single point with band energies (2 atoms, 6×6×6 k-mesh, bands at 28 k-points): 3 s on 4 vCPUs (Intel Xeon)."]}}